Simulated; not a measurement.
{"formula": "Pb4Fe3O8Br", "space_group": "P4/mmm", "property": "magnetic ordering temperature, exchange couplings and magnons", "method": {"name": "r²SCAN linear response, with a classical Monte Carlo", "program": "The DFT code and UppASD 6.0.2", "known_error": "On insulators it came within a fifth of the measured ordering temperature for 10 of 16 in our first test, but within a quarter for only 3 of 11 in a second, where it gave 0.5 to 5 times the measured one."}, "notes": ["The spins are turned slightly, with all the electrons free to relax, and the energy is mapped on E = −Σ J e·e over pairs of unit vectors, so a positive J favours parallel spins.", "The magnons are from linear spin-wave theory without anisotropy.", "The response is on a k-mesh of 49 points, with 332 empty bands and a smearing of 0.05 eV.", "The response leaves out the U with which the crystal was relaxed.", "The Curie–Weiss temperature is much rougher than an ordering temperature, and can have the wrong sign where couplings compete.", "A coupling's neighbours are the number of such pairs that an atom of its first site has, on average.", "With the same couplings, quantum spins S would have mean-field and Curie–Weiss temperatures (S + 1)/S times as large as these classical ones.", "For Cr, Mn, Fe and Ni, r²SCAN's couplings are about 1.1 to 1.7 times too strong (judging by Alaei et al., arXiv:2504.15764). Classical spins order too low, which partly hides that in the temperature.", "An element's sites are numbered as they come in the structure.", "The values leave out spin–orbit coupling.", "The remaining notes are on the crystal's structure and ground state.", "In our tests on oxides, the gap in r²SCAN with a U missed measured ones by 0.5 eV on average, and was about as often too wide as too narrow.", "With spin–orbit coupling a gap in r²SCAN+U is usually too narrow, so it needn't be nearer the real one than the gap without.", "r²SCAN+U can choose the wrong magnetic order, or give one to a crystal that really has none."], "caution": "Some of these results are doubtful; see the notes after them.", "structure": {"cell": {"a": 3.933, "c": 15.661}, "sites": [["Pb", "2g", 0, 0, 0.1131], ["Pb", "2g", 0, 0, 0.3704], ["Fe", "1c", 0.5, 0.5, 0], ["Fe", "2h", 0.5, 0.5, 0.2499], ["O", "2f", 0, 0.5, 0], ["O", "2h", 0.5, 0.5, 0.1311], ["O", "4i", 0, 0.5, 0.2811], ["Br", "1d", 0.5, 0.5, 0.5]], "relaxed_in": "r²SCAN+U (U = 2.5 eV on Fe)", "starting_structure": "a calculated one from the Materials Cloud three-dimensional crystals database, as copied in the data set Massive Atomic Diversity"}, "values": {"neel_temperature_K": 582, "mean_field_temperature_K": 1030, "curie_weiss_temperature_K": -1040, "model_keeps_the_order": true, "magnon_bandwidth_meV": 123, "fastest_magnon_speed_km_per_s": 39, "slowest_magnon_speed_km_per_s": 6.2, "mean_spins_with_what_they_induce_μB": {"Fe1": 4.62, "Fe2": 4.69}, "chief_couplings": [{"pair": "Fe1–Fe2", "distance_Å": 3.91, "neighbours": 2, "spins": "opposed", "J_meV": -65.0}, {"pair": "Fe1–Fe2", "distance_Å": 5.55, "neighbours": 8, "spins": "parallel", "J_meV": -1.1}, {"pair": "Fe1–Fe1", "distance_Å": 3.93, "neighbours": 4, "spins": "opposed", "J_meV": -41.4}, {"pair": "Fe2–Fe2", "distance_Å": 3.93, "neighbours": 4, "spins": "opposed", "J_meV": -46.3}, {"pair": "Fe2–Fe2", "distance_Å": 5.56, "neighbours": 4, "spins": "parallel", "J_meV": -0.9}, {"pair": "Fe2–Fe2", "distance_Å": 7.83, "neighbours": 1, "spins": "parallel", "J_meV": 4.6}, {"pair": "Fe2–Fe2", "distance_Å": 7.83, "neighbours": 1, "spins": "opposed", "J_meV": -0.1}]}, "ground_state": {"method": "r²SCAN+U", "program": "dft", "energy_above_hull_meV_per_atom": 22, "magnetic_order": "antiferromagnetic"}, "notes_on_the_results": {"notes": ["In this calculation it is an insulator. The moment on O2 (0.14 μB) counts as induced, and not as a spin.", "All of one atom's couplings add up to: Fe1 +295, Fe2 +248 meV. In such a sum each counts as positive where it favours this order. The model fades them out between 7 and 14 Å, and each sum is of the faded ones, though the chief couplings are given whole. In the model, parallel spins lie 266 meV per spin above this order, with the structure held.", "In the model this order is stable against every small turn, so no spiral, canting or other order lies lower.", "In one direction its order has next to no stiffness, since its layers or chains are hardly coupled or since couplings cancel, and a lone layer or chain of such spins never quite orders. So the Monte Carlo's figure is only an estimate: the temperature at which the order spreads across the finite sample that was simulated, or across one of its layers. Whether and where the real crystal orders would depend on its anisotropy and on quantum fluctuations, which are left out.", "The remaining notes are on the crystal's structure and ground state.", "In rougher runs, whose k-points may differ, another magnetic order has nearly the lowest one's energy, and a gap in r²SCAN+U that is about 0.3 eV narrower.", "The ground state's band edges weren't searched for again with spin–orbit coupling, so its gap with that may be too wide."]}, "run_times": {"this_property": ["r²SCAN single point (32 atoms, 49 k-points, spin-polarised, light settings): 13 s on 16 vCPUs (AMD EPYC).", "r²SCAN single point with exchange couplings (32 atoms, 49 k-points, spin-polarised): 18 min on 16 vCPUs (Intel Xeon).", "UppASD, classical Heisenberg Monte Carlo temperature scan with the model's ground state and spin waves (6 spins and 392 couplings per cell, supercells of some thousands of spins): 36 s on 16 vCPUs (Intel Xeon).", "Together these used 5.0 vCPU-hours."]}}